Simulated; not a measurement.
{"material": "I4/mcm Mo₅Si₃(110) on Pmmn Cu₃Al(100)", "family": "joints between two conductors", "design": {"substrate": "Cu3Al", "film": "Mo5Si3", "fit": 1}, "method": "One abrupt interface between two stoichiometric slabs in vacuum, at 0 K, with the film strained to the substrate. Each crystal was relaxed beforehand in r²SCAN+rVV10 in VASP. The learned potential PET-MAD ranked its faces and endings, and with D3 chose the arrangement, and but for a ferromagnet set the film's thinning and inner displacements and each slab's far face, which DFT holds as they are. r²SCAN+rVV10 in our DFT code (PAW, 480 eV, dipole correction) relaxed up to 6 Å on each side of the interface, and the same atoms of each slab alone, for up to three pairs of endings. The values are those of the pair with the highest work of separation less what its two cuts cost in the potential.", "check_against_measurements": {"summary": "The works were compared with published values for 30 pairs. The 6 pairs of solid elements, whose values rest on estimated surface energies, were 0.27 J/m² off (root mean square), but the 24 of a metal on a carbide, nitride or boride, mostly measured as liquid drops and then raised by 28% (the median by which the solid metals' calculated surface energies exceed their liquids' measured surface tensions), were 1.3 J/m² too high on average, and their differences hardly beat predicting none (1.15 against 1.26 J/m²). The work functions of 41 faces, nearly all of elements, were 0.31 eV off, and 0.11 eV too low on average. Works between other compounds, and the distance, are unchecked. About a fifth of the library was added after this comparison: most of its magnets, ordered alloys and semimetals, every crystal of over 24 atoms, and those with Pr, Nd or a noble gas.", "properties": {"work of separation": {"bar": "missed, with an error in a change of 1.18 J/m², against a bar of 0.45 and 1.44 for predicting no change", "least_change_taken_as_resolved": "1.45 J/m²"}, "contact potential": {"bar": "missed, with an error in a change of 0.41 eV, against a bar of 0.30 and 0.82 for predicting no change", "least_change_taken_as_resolved": "0.45 eV"}}}, "known_limit": "Where a line on other endings gives only their values, their warnings weren't printed. Such an ending may have a field, charge in its bands, next to no gap or rearranged atoms, as about half of those in a test of junctions did.", "warnings": ["Nothing tests whether the two crystals would react, or whether this interface could be grown. Other faces, endings or oxygen contents can give very different values."], "substrate": {"formula": "Cu3Al", "space_group": "Pmmn", "lattice_lengths_A": [4.175, 5.096, 4.498], "face": "(100)", "cells_in_the_ending": 1, "outer_planes_before_relaxing": "Cu₃Al, Cu₃Al at 2.1 Å", "bare_work_function_eV": 4.92}, "film": {"formula": "Mo5Si3", "space_group": "I4/mcm", "lattice_lengths_A": [9.634, 9.634, 4.892], "face": "(110)", "cells_in_the_ending": 1, "outer_planes_before_relaxing": "Mo₂Si, Mo₂ at 1.0 Å, Mo₂Si₂ at 2.4 Å", "bare_work_function_eV": 4.45}, "fit": "2 cells of Mo₅Si₃(110) on 3 of Cu₃Al(100), with [001] along [010], in 68.8 Å² and 136 atoms; the film is strained by +4.2% and −0.9% in the plane and −0.7% along its normal", "values": {"work_of_separation_J_per_m2": 3.49, "shortest_distance_across_A": 2.37, "contact_potential_eV": -0.47}, "standard_errors": {}, "definitions": {"work_of_separation_J_per_m2": "The energy to part the interface into two relaxed slabs, with the film still strained.", "shortest_distance_across_A": "The shortest distance between an atom of the substrate and one of the film.", "contact_potential_eV": "The film's work function less the substrate's, on the bare faces that join."}, "search": ["the learned potential PET-MAD, with D3's dispersion, relaxed 30 placings of 3 pairs of endings, and has a work of separation of 3.75 J/m² for this one", "Cu₃Al ends, before relaxing and in one cell of its face, in Cu₃Al, Cu₃Al at 2.1 Å", "Mo₅Si₃ ends, before relaxing and in one cell of its face, in Mo₂Si, Mo₂ at 1.0 Å, Mo₂Si₂ at 2.4 Å"], "other_endings": ["in the same DFT with Mo₅Si₃ ending in Si, Mo₂Si at 1.0 Å, Mo₂ at 2.0 Å, which ranks 0.49 J/m² behind: contact potential −0.06 eV and work of separation 3.09 J/m²", "in the same DFT with Mo₅Si₃ ending in Si₂, Mo₂Si at 1.0 Å, Mo₂ at 2.0 Å, which ranks 0.70 J/m² behind: contact potential −0.02 eV and work of separation 2.79 J/m²"], "bonding": "shortest distance across 2.37 Å (Si–Cu, the film's atom first); contacts within 1.17 times their covalent radii and 0.7 Å of both atoms' shortest: Si–Cu 5.8 per nm² at 2.37–2.59 Å, Mo–Cu 29.1 per nm² at 2.43–3.11 Å, Mo–Al 11.6 per nm² at 2.58–3.06 Å, Si–Al 1.5 per nm² at 2.59 Å", "structure": {"cell_A": [[0.0, 5.096, 0.0], [-13.495, 0.0, 0.0], [0.0, 0.0, 38.4]], "symbols": "Cu Cu Cu Al Cu Cu Cu Al Cu Cu Cu Al Cu Cu Cu Al Cu Cu Cu Al Cu Cu Cu Al Cu Cu Cu Al Cu Cu Cu Al Cu Cu Cu Al Cu Cu Cu Al Cu Cu Cu Al Cu Cu Cu Al Cu Cu Cu Al Cu Cu Cu Al Cu Cu Cu Al Cu Cu Cu Al Cu Cu Cu Al Cu Cu Cu Al Si Si Mo Mo Si Mo Mo Mo Mo Si Si Mo Mo Si Mo Mo Si Si Mo Mo Si Mo Mo Mo Mo Si Si Mo Mo Si Mo Mo Si Si Mo Mo Si Mo Mo Mo Mo Si Si Mo Mo Si Mo Mo Si Si Mo Mo Si Mo Mo Mo Mo Si Si Mo Mo Si Mo Mo", "substrate_atoms": 72, "positions_from_the_learned_potential_A": [[-5.24, 5.09, 6.86], [-7.49, 3.82, 6.86], [-7.49, 1.27, 6.86], [-5.24, 2.55, 6.77], [-8.28, 2.55, 8.94], [-6.02, 3.81, 8.94], [-6.02, 1.28, 8.94], [-8.26, 5.1, 8.93], [-5.25, 5.1, 11.0], [-7.49, 3.82, 11.01], [-7.49, 1.27, 11.01], [-5.25, 2.55, 11.01], [-8.27, 2.6, 13.06], [-6.01, 3.83, 13.09], [-6.0, 1.29, 13.11], [-8.27, 0.06, 13.05], [-5.29, 0.13, 15.28], [-7.44, 4.01, 15.08], [-7.47, 1.38, 15.1], [-5.3, 2.68, 15.32], [-8.23, 2.77, 16.87], [-6.12, 4.16, 17.68], [-6.21, 1.65, 17.7], [-8.21, 0.26, 17.3], [-0.75, 5.09, 6.86], [-2.99, 3.82, 6.86], [-2.99, 1.27, 6.86], [-0.74, 2.55, 6.77], [-3.78, 2.55, 8.94], [-1.52, 3.81, 8.94], [-1.52, 1.28, 8.94], [-3.76, 5.1, 8.93], [-0.75, 5.1, 11.0], [-2.99, 3.82, 11.01], [-2.99, 1.27, 11.01], [-0.76, 2.55, 11.01], [-3.78, 2.52, 13.07], [-1.53, 3.75, 13.05], [-1.52, 1.23, 13.07], [-3.78, 5.05, 13.08], [-0.69, 4.9, 15.05], [-2.96, 3.74, 15.14], [-3.06, 1.24, 15.06], [-0.72, 2.45, 15.16], [-3.81, 2.25, 17.28], [-1.59, 3.46, 17.38], [-1.49, 0.96, 16.86], [-3.7, 4.84, 17.12], [-9.74, 5.09, 6.86], [-11.99, 3.82, 6.86], [-11.99, 1.27, 6.86], [-9.74, 2.55, 6.77], [-12.77, 2.55, 8.94], [-10.52, 3.81, 8.94], [-10.52, 1.28, 8.94], [-12.76, 5.1, 8.93], [-9.75, 5.1, 11.0], [-11.99, 3.82, 11.01], [-11.99, 1.27, 11.01], [-9.75, 2.55, 11.01], [-12.74, 2.54, 13.14], [-10.52, 3.86, 13.08], [-10.54, 1.3, 13.07], [-12.73, 5.09, 13.1], [-9.72, 0.08, 15.15], [-12.01, 3.72, 15.34], [-12.04, 1.14, 15.34], [-9.82, 2.58, 15.07], [-13.0, 2.1, 17.74], [-10.38, 4.07, 17.18], [-10.55, 1.53, 17.28], [-12.92, 4.66, 17.72], [-6.46, 4.45, 31.63], [-6.47, 1.91, 31.62], [-8.5, 0.63, 30.63], [-11.18, 0.63, 30.62], [-9.84, 3.18, 30.62], [-12.19, 3.18, 29.65], [-7.5, 3.18, 29.65], [-9.84, 1.91, 28.26], [-9.84, 4.45, 28.26], [-7.57, 0.63, 28.28], [-12.11, 0.63, 28.28], [-7.47, 3.18, 26.92], [-12.22, 3.18, 26.91], [-9.84, 3.18, 26.03], [-11.19, 0.63, 25.91], [-8.5, 0.64, 25.91], [-6.47, 1.91, 24.9], [-6.47, 4.46, 24.9], [-8.5, 3.17, 23.91], [-11.18, 3.18, 23.92], [-9.85, 0.64, 23.82], [-12.22, 0.65, 22.87], [-7.48, 0.61, 22.87], [-9.85, 4.45, 21.58], [-9.82, 1.87, 21.56], [-7.57, 3.19, 21.55], [-12.13, 3.19, 21.61], [-7.42, 0.54, 20.08], [-12.24, 0.72, 20.14], [-9.85, 0.49, 19.29], [-11.18, 3.13, 19.38], [-8.5, 3.1, 19.25], [-13.21, 1.91, 31.63], [-13.22, 4.46, 31.62], [-1.75, 3.17, 30.63], [-4.43, 3.18, 30.62], [-3.09, 0.63, 30.62], [-5.44, 0.63, 29.65], [-0.75, 0.63, 29.65], [-3.09, 4.46, 28.26], [-3.1, 1.9, 28.26], [-0.83, 3.18, 28.28], [-5.37, 3.18, 28.28], [-0.72, 0.63, 26.92], [-5.47, 0.63, 26.91], [-3.09, 0.63, 26.03], [-4.44, 3.18, 25.91], [-1.75, 3.18, 25.91], [-13.22, 4.46, 24.9], [-13.22, 1.91, 24.9], [-1.75, 0.64, 23.91], [-4.44, 0.63, 23.92], [-3.1, 3.19, 23.82], [-5.47, 3.17, 22.86], [-0.73, 3.2, 22.87], [-3.07, 1.94, 21.57], [-3.11, 4.46, 21.57], [-0.82, 0.63, 21.54], [-5.39, 0.67, 21.61], [-0.67, 3.25, 20.1], [-5.49, 3.11, 20.15], [-3.08, 3.26, 19.28], [-4.47, 0.62, 19.39], [-1.77, 0.7, 19.25]], "relaxed_positions_A": [[-5.24, 5.09, 6.86], [-7.49, 3.82, 6.86], [-7.49, 1.27, 6.86], [-5.24, 2.55, 6.77], [-8.28, 2.55, 8.94], [-6.02, 3.81, 8.94], [-6.02, 1.28, 8.94], [-8.26, 5.1, 8.93], [-5.25, 5.1, 11.0], [-7.49, 3.82, 11.01], [-7.49, 1.27, 11.01], [-5.25, 2.55, 11.01], [-8.26, 2.61, 13.06], [-6.02, 3.84, 13.09], [-6.01, 1.29, 13.11], [-8.3, 0.08, 13.06], [-5.27, 0.18, 15.31], [-7.41, 4.07, 15.08], [-7.44, 1.42, 15.11], [-5.29, 2.74, 15.35], [-8.18, 2.85, 16.88], [-6.14, 4.22, 17.77], [-6.22, 1.7, 17.76], [-8.22, 0.33, 17.3], [-0.75, 5.09, 6.86], [-2.99, 3.82, 6.86], [-2.99, 1.27, 6.86], [-0.74, 2.55, 6.77], [-3.78, 2.55, 8.94], [-1.52, 3.81, 8.94], [-1.52, 1.28, 8.94], [-3.76, 5.1, 8.93], [-0.75, 5.1, 11.0], [-2.99, 3.82, 11.01], [-2.99, 1.27, 11.01], [-0.76, 2.55, 11.01], [-3.79, 2.51, 13.09], [-1.54, 3.74, 13.06], [-1.52, 1.21, 13.09], [-3.79, 5.03, 13.1], [-0.65, 4.87, 15.08], [-2.93, 3.73, 15.17], [-3.04, 1.23, 15.08], [-0.68, 2.42, 15.18], [-3.8, 2.19, 17.29], [-1.6, 3.43, 17.41], [-1.49, 0.92, 16.88], [-3.72, 4.79, 17.14], [-9.74, 5.09, 6.86], [-11.99, 3.82, 6.86], [-11.99, 1.27, 6.86], [-9.74, 2.55, 6.77], [-12.77, 2.55, 8.94], [-10.52, 3.81, 8.94], [-10.52, 1.28, 8.94], [-12.76, 5.1, 8.93], [-9.75, 5.1, 11.0], [-11.99, 3.82, 11.01], [-11.99, 1.27, 11.01], [-9.75, 2.55, 11.01], [-12.74, 2.54, 13.14], [-10.54, 3.88, 13.1], [-10.55, 1.32, 13.09], [-12.74, 5.09, 13.1], [-9.71, 0.1, 15.17], [-11.98, 3.68, 15.38], [-12.01, 1.1, 15.37], [-9.77, 2.61, 15.07], [-13.03, 2.06, 17.81], [-10.37, 4.13, 17.21], [-10.54, 1.62, 17.28], [-12.92, 4.63, 17.71], [-6.47, 4.44, 31.66], [-6.48, 1.89, 31.65], [-8.51, 0.61, 30.65], [-11.19, 0.61, 30.65], [-9.85, 3.16, 30.65], [-12.2, 3.16, 29.68], [-7.51, 3.16, 29.68], [-9.85, 1.89, 28.29], [-9.85, 4.43, 28.29], [-7.58, 0.61, 28.31], [-12.12, 0.61, 28.31], [-7.48, 3.16, 26.94], [-12.23, 3.16, 26.94], [-9.85, 3.16, 26.06], [-11.2, 0.61, 25.93], [-8.51, 0.62, 25.94], [-6.48, 1.89, 24.93], [-6.48, 4.44, 24.93], [-8.49, 3.16, 23.93], [-11.2, 3.17, 23.95], [-9.86, 0.61, 23.82], [-12.25, 0.63, 22.89], [-7.5, 0.6, 22.9], [-9.87, 4.45, 21.58], [-9.86, 1.86, 21.58], [-7.61, 3.15, 21.56], [-12.14, 3.19, 21.64], [-7.43, 0.57, 20.1], [-12.28, 0.66, 20.16], [-9.89, 0.52, 19.28], [-11.2, 3.13, 19.41], [-8.54, 3.12, 19.27], [-13.22, 1.89, 31.66], [-13.23, 4.44, 31.65], [-1.76, 3.15, 30.65], [-4.44, 3.16, 30.65], [-3.1, 0.61, 30.65], [-5.45, 0.61, 29.68], [-0.76, 0.61, 29.68], [-3.11, 4.44, 28.29], [-3.11, 1.89, 28.29], [-0.84, 3.16, 28.31], [-5.38, 3.16, 28.31], [-0.73, 0.62, 26.94], [-5.48, 0.61, 26.94], [-3.11, 0.62, 26.06], [-4.45, 3.16, 25.93], [-1.76, 3.17, 25.94], [-13.23, 4.44, 24.93], [-13.23, 1.89, 24.93], [-1.74, 0.62, 23.94], [-4.46, 0.61, 23.95], [-3.12, 3.17, 23.83], [-5.5, 3.15, 22.88], [-0.75, 3.18, 22.9], [-3.12, 1.93, 21.6], [-3.12, 4.44, 21.6], [-0.86, 0.64, 21.56], [-5.4, 0.59, 21.63], [-0.67, 3.21, 20.12], [-5.53, 3.11, 20.15], [-3.1, 3.23, 19.3], [-4.46, 0.64, 19.43], [-1.8, 0.66, 19.27]], "largest_force_eV_per_A": 0.058}, "run_times": ["structure search with the learned potential PET-MAD and D3 (136 atoms): 306 s on 16 vCPUs (AMD EPYC).", "r²SCAN+rVV10 relaxation of a slab in our DFT code, 7 runs (64 to 136 atoms): 60 to 451 s each on 16 vCPUs (AMD EPYC, Intel Xeon).", "r²SCAN+rVV10 single point of a slab in our DFT code, 7 runs (64 to 136 atoms): 67 to 655 s each on 16 vCPUs (AMD EPYC, Intel Xeon)."]}